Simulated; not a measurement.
{"formula": "Ca2PbOsO6", "space_group": "R3", "property": "Bader charges", "method": {"name": "r²SCAN, with Bader's analysis of the density", "program": "our DFT code", "known_error": "In our tests on over 100 crystals, our DFT code's and VASP's mean charges of an element differed by 0.01 e in the median, and by about 0.3 e at most, in perchlorates, where our DFT code's match a calculation with all the electrons."}, "notes": ["Sites are numbered by element in the order of the structure's list, and are given only where an element's atoms differ by 0.05 e or more.", "A Bader charge is not an oxidation state: in a salt it's usually smaller, and in an alloy it also counts how the atoms share the space.", "Our own script averages the atoms' charges, and gives any maximum of the density on a bond between two like atoms of a non-metal or metalloid to those atoms.", "Electrons between the atoms, as in an electride, count as an atom's unless the density has a maximum there.", "The values leave out spin–orbit coupling.", "The remaining notes are on the crystal's structure and ground state.", "Without a U, r²SCAN can turn an insulating oxide or halide with moments into a metal.", "The magnetic orders were compared without spin–orbit coupling, which is strong on Os, and can change which is lowest.", "r²SCAN can give a metal moments that are too large, or that the real one lacks, and can choose the wrong order."], "caution": "The crystal's structure or ground state is in some doubt; see the notes after the results.", "values": {"mean_charges_e": {"Ca": 1.6, "Pb": 1.38, "Os": 2.49, "O": -1.18}, "charges_of_unlike_sites_e": {"O1": -1.21, "O2": -1.14}, "mean_basin_volumes_Å3": {"Ca": 12.0, "Pb": 21.9, "Os": 10.5, "O": 14.6}}, "structure": {"cell": {"a": 5.704, "c": 15.342}, "sites": [["Ca", "3a", 0, 0, 0], ["Ca", "3a", 0, 0, 0.4863], ["Pb", "3a", 0, 0, 0.2187], ["Os", "3a", 0, 0, 0.6915], ["O", "9b", 0.0041, 0.7342, 0.6083], ["O", "9b", 0.0138, 0.2924, 0.7537]], "relaxed_in": "r²SCAN", "starting_structure": "a calculated one from the Alexandria database"}, "ground_state": {"method": "r²SCAN", "program": "our DFT code", "energy_above_hull_meV_per_atom": 65, "magnetic_order": "ferromagnetic"}, "notes_on_the_results": {"notes": ["The remaining notes are on the crystal's structure and ground state.", "The Os ions lie on a symmetry axis and, by a rough count from the net moment, may have their d level partly filled. Uniform strains that split it led to no clearly lower state, but no run started from a Jahn–Teller distortion that alternates from ion to ion. So r²SCAN could have missed a gap that needs such a distortion, or an order of the orbitals or charges."]}, "run_times": {"this_property": ["Our DFT code, r²SCAN single point with Bader charges (10 atoms, 9×9×9 k-mesh, spin-polarised): 38 s on 16 vCPUs (Intel Xeon)."]}}